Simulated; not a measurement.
{"film": "amorphous Ga–Zn oxide (Ga:Zn = 5:1)", "defect": "an oxygen vacancy", "method": "Plane-wave PAW DFT in VASP 6.6.1, with the potentials In_d, Ga_d_GW, Zn, O and H, at 450 eV, in a periodic amorphous cell of about 72 metal atoms, made self-consistent at the one k-point (¼, ¼, ¼). Each run begins with a rough one in PBEsol, which in a charged cell gives a BRMIX warning, as it starts from neutral atoms. Every run is a single point at a structure that r²SCAN relaxed in our DFT code, in a cell that a learned potential had quenched. A defect's structure is a minimum from a search about one site. It needn't be the lowest there, nor its charge the stable one. The cell has one defect for about 100 O, and a uniform background cancels any charge. Its O are matched to the perfect film's by the least movement, which also names any vacant site, and a distance from the defect is from the nearest of that site and its H. The O K edge is the absorption of X-rays by one O's 1s electron, in the dipole approximation, as the mean of three polarisations. The cell is made self-consistent, without spin, with a whole 1s electron or half of one taken from that O and from the cell, in the meta-GGA r²SCAN or LAK. With that density held, the empty levels are found at four special k-points. A line's energy is its level, plus the cost in total energy of the whole hole in the same functional, plus one constant for each method, which puts crystalline ZnO's highest peak at 537.6 eV, the median of seven published spectra, which span 1.1 eV. Lines are Gaussians, 1 eV wide at half height, and there are no vibrations or excitations of a second electron. Everything is for 528 to 548 eV. The edge is where the cross-section first reaches 0.25 Mb, the mean energy is weighted by it, and a peak is a maximum that stands out by 3% of the highest. An initial-state shift is the depth of r²SCAN's 1s level with no hole, less the mean in the perfect cell. For that, the levels of the half of the atoms that lie furthest from the defect are aligned with the perfect cell's. The O is the hydroxyl's, or at a vacancy the one within 4 Å whose level the vacancy changes most, up or down. It's compared with the O at the same site of the perfect film. A film's spectrum would be the mean over all its O. In, Ga and Zn count as bonded to O within 2.65, 2.35 and 2.5 Å, and to H within 2.45, 2.2 and 2.25, and H to O within 1.3.", "film's_making": "The film is modelled by 8 cubic, periodic and stoichiometric cells of 174 atoms, with no surface and no hydrogen of their own. A learned potential cooled each from a melt, at 10 K/ps from 1,900 to 700 K, at no pressure. r²SCAN relaxed the cells to zero pressure, though a cube keeps a shear stress of about 1 GPa, and aged them: it put a vacancy (neutral, and +2) or a proton at each O, or a hydride beside each metal atom, relaxed, undid that and relaxed again, and kept any form that was over 0.04 eV lower with no O–O or metal–metal bond. A wider search can still find lower ones. A sputtered or ALD film isn't made so, and its structure may differ.", "known_errors": "At three sites in r²SCAN with a whole hole, a 3×3×3 mesh in place of the four k-points changed the cross-section by 1% on average, and moved the edge and peaks by at most 0.1 eV, though a faint peak can come or go. No larger cell was tried, and no second code has repeated a spectrum.", "lab_check": "Six measured peaks of crystalline β-Ga₂O₃, In₂O₃ and Mg(OH)₂ were compared with our nearest ones. On the scale that we had fixed beforehand, from the highest peaks of ZnO and MgO, r²SCAN's with a whole hole were 1.0 eV off on average, or 30% of the peaks' spacing, which misses our bar of 15%. That matched different peaks of MgO, so after seeing the spectra we set the scale here on ZnO alone. On it the miss is 0.5 eV (15%) with a whole hole in either functional, which is no fresh test. Half a hole does as well on the oxides, but gives no separate first peak in the hydroxide. The heights weren't checked, and we found no measured spectrum of a film like these or of a defect.", "series": "O K edges: oxygen vacancies in amorphous Ga–Zn oxide (Ga:Zn = 5:1)", "cell": {"name": "cell 4, site 147", "atoms_with_no_defect": "Ga60 Zn12 O102", "side_Å": 12.78, "film's_density_g/cm³": 5.2}, "charge": "0", "metals_about_the_vacant_site_in_the_perfect_film": "Ga3", "atoms_within_4_Å_of_the_defect_or_described_below,_by_their_numbers_in_this_cell,_xyz_in_Å": "the vacant site: 0.00 0.00 0.00; Ga 9: 0.46 -0.94 -0.62; Ga 26: -1.65 0.12 0.18; O 137: 0.82 0.76 -1.55; O 148: 1.57 -1.56 0.76; O 121: -1.22 1.52 1.29; Ga 52: 0.48 2.09 1.44; O 112: -2.20 1.02 -1.63; O 155: 1.22 -1.97 -2.02; Ga 50: 2.44 1.53 -1.08; O 86: 1.67 0.97 2.40; Ga 49: -0.57 1.20 -2.79; O 141: -1.03 -0.76 -2.96; Zn 68: 2.98 -0.29 1.38; O 104: 1.99 2.64 0.41; Ga 7: 1.02 -2.45 2.23; O 157: -3.42 -0.37 0.81; O 113: 3.50 0.21 -0.43; O 74: 0.06 -1.37 3.38; O 146: -2.92 -1.90 -1.26; Ga 57: -2.84 -0.73 -2.66; Ga 39: -0.16 -2.32 -3.23", "about_this_form": ["The film doesn't go back once this defect is undone, so its changes include a lasting rearrangement."], "O": "atom 121", "is": "the most changed O within 4 Å", "neighbours_(and_how_many_O_each_metal_has)": "Ga at 1.80 Å (4 O), Ga at 1.84 Å (3 O)", "from_the_defect_Å": 2.34, "in_the_perfect_film": "Ga at 1.83 Å (4 O), Ga at 1.87 Å (4 O), Ga at 1.99 Å (5 O)", "moved_from_there_Å": 0.35, "initial-state_shift_in_r²SCAN_eV": -0.55, "of_which_the_change_from_the_perfect_film_eV": -0.62, "absorption_in_the_perfect_film": {"cross-section_in_Mb_at_every_0.5_eV_from_528_eV": {"r²SCAN, whole hole": "0.00 0.00 0.00 0.00 0.00 0.00 0.00 0.03 0.10 0.21 0.44 0.75 0.98 1.04 0.95 0.92 1.00 0.95 0.77 0.69 0.64 0.64 0.69 0.68 0.71 0.75 0.63 0.51 0.45 0.44 0.40 0.39 0.42 0.43 0.41 0.38 0.35 0.35 0.35 0.38 0.39", "r²SCAN, half a hole": "0.00 0.00 0.00 0.00 0.00 0.00 0.01 0.04 0.10 0.21 0.35 0.51 0.68 0.83 0.98 1.13 1.12 1.03 0.96 0.87 0.81 0.80 0.79 0.75 0.82 0.91 0.88 0.77 0.66 0.55 0.48 0.50 0.53 0.53 0.50 0.44 0.42 0.42 0.43 0.43 0.44", "LAK, whole hole": "0.00 0.00 0.00 0.00 0.00 0.00 0.01 0.04 0.12 0.22 0.46 0.75 0.94 1.01 0.95 0.94 0.99 0.89 0.72 0.65 0.60 0.60 0.67 0.65 0.67 0.70 0.60 0.49 0.43 0.42 0.39 0.39 0.42 0.43 0.40 0.37 0.35 0.35 0.36 0.38 0.39"}, "peaks_in_eV_(and_Mb)": {"r²SCAN, whole hole": "534.4 (1.05), 536.1 (1.01), 540.4 (0.76), 544.3 (0.44)", "r²SCAN, half a hole": "535.7 (1.15), 540.6 (0.91), 544.5 (0.53)", "LAK, whole hole": "534.4 (1.01), 536.0 (0.99), 539.1 (0.68), 540.4 (0.71), 544.3 (0.44)"}, "edge_eV": {"r²SCAN, whole hole": 532.62, "r²SCAN, half a hole": 532.65, "LAK, whole hole": 532.58}, "mean_energy_eV": {"r²SCAN, whole hole": 538.93, "r²SCAN, half a hole": 539.4, "LAK, whole hole": 538.92}}, "absorption_with_the_defect": {"cross-section_in_Mb_at_every_0.5_eV_from_528_eV": {"r²SCAN, whole hole": "0.00 0.00 0.00 0.00 0.00 0.01 0.07 0.25 0.59 0.84 0.85 0.76 0.70 0.67 0.61 0.58 0.66 0.86 0.98 0.98 0.87 0.66 0.50 0.39 0.35 0.38 0.43 0.44 0.45 0.48 0.47 0.39 0.33 0.31 0.29 0.31 0.35 0.39 0.42 0.41 0.38", "r²SCAN, half a hole": "0.00 0.00 0.00 0.00 0.01 0.03 0.08 0.22 0.51 0.80 0.88 0.80 0.81 0.80 0.68 0.56 0.64 0.88 1.09 1.19 1.12 0.95 0.74 0.55 0.49 0.51 0.51 0.51 0.54 0.59 0.54 0.46 0.42 0.38 0.35 0.37 0.41 0.45 0.46 0.43 0.40", "LAK, whole hole": "0.00 0.00 0.00 0.00 0.00 0.01 0.08 0.28 0.61 0.82 0.82 0.74 0.68 0.65 0.60 0.59 0.70 0.88 0.95 0.92 0.80 0.62 0.49 0.38 0.33 0.36 0.40 0.42 0.44 0.45 0.44 0.37 0.32 0.31 0.30 0.31 0.35 0.39 0.41 0.41 0.38"}, "peaks_in_eV_(and_Mb)": {"r²SCAN, whole hole": "532.7 (0.87), 537.3 (0.99), 542.7 (0.48), 547.2 (0.42)", "r²SCAN, half a hole": "532.9 (0.89), 537.5 (1.19), 542.5 (0.59), 546.8 (0.47)", "LAK, whole hole": "532.7 (0.84), 537.0 (0.95), 542.6 (0.45), 547.2 (0.41)"}, "edge_eV": {"r²SCAN, whole hole": 531.49, "r²SCAN, half a hole": 531.56, "LAK, whole hole": 531.44}, "mean_energy_eV": {"r²SCAN, whole hole": 538.45, "r²SCAN, half a hole": 538.67, "LAK, whole hole": 538.4}}, "change_from_the_perfect_film_eV": {"edge": {"r²SCAN, whole hole": -1.13, "r²SCAN, half a hole": -1.1, "LAK, whole hole": -1.14}, "mean energy": {"r²SCAN, whole hole": -0.49, "r²SCAN, half a hole": -0.73, "LAK, whole hole": -0.52}}, "run_times": ["r²SCAN ground state, with core levels and field gradients, in VASP, 2 runs (173 to 174 atoms): 527 to 567 s each on 16 vCPUs (Intel Xeon).", "r²SCAN single point with a core hole, and its absorption at that density, in VASP, 2 runs (173 to 174 atoms): 1,903 to 2,031 s each on 16 vCPUs (AMD EPYC, Intel Xeon).", "r²SCAN single point with half a core hole, and its absorption at that density, in VASP, 2 runs (173 to 174 atoms): 2,698 to 2,733 s each on 16 vCPUs (AMD EPYC).", "LAK single point with a core hole, and its absorption at that density, in VASP, 2 runs (173 to 174 atoms): 1,915 to 2,473 s each on 16 vCPUs (AMD EPYC).", "LAK ground state, with core levels and field gradients, in VASP, 2 runs (173 to 174 atoms): 763 to 899 s each on 16 vCPUs (AMD EPYC)."]}